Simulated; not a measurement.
{"formula": "Hf2Pt3Zn2", "space_group": "C2/m", "property": "orbital make-up of the electronic states", "method": {"name": "r²SCAN, with Löwdin's projections of the states", "program": "our DFT code", "known_error": "In our tests on 61 crystals, our DFT code and VASP agreed within 0.05 eV on a centre and 1 point on a share nine times in ten, but another choice of orbitals often changes a share by 10 to 60% of itself, and typically moves a centre by 0.1 eV, or by 0.3 for an early metal's d and 0.7 for a metal's p."}, "notes": ["Our DFT code projects the states on free atoms' orbitals, made orthogonal by Löwdin's method, and our own script averages over energy, so counts and shares are approximate.", "A shell's centre is the mean energy of the middle 80% of its filled states, over all its element's atoms, and its marks are the means around their 10% and 90% points. Its count includes its share of the bonds, so a formally empty shell has one too.", "In our tests against measurement (in arXiv:1505.05245 and arXiv:2007.11150), r²SCAN put the d states of Zn and Cd 1.6 to 3.2 eV too high.", "Energies are from the Fermi level, and states are counted down to −12 eV, or −17 for Hf 5d and Zn 3d. A shell may have gaps between its marks, so its centre is a mean and needn't be a level. Weight in a distant band can pull a mark far out, and the centre too.", "Densities of states are of both spins, and are converged to about 5%, except beside narrow peaks and in dips. Those at the Fermi level are averaged over about 0.1 eV, so beside a steep edge they take in its tail.", "The rest of the states lies in shells that aren't named, such as most elements' outer s, or in no orbital, as between the atoms. Most metals' empty p shells aren't projected on, so their neighbours' counts and shares take in part of that weight.", "These states are calculated without spin–orbit coupling, which would split Hf 5d and Pt 5d."], "structure": {"cell": {"a": 7.925, "b": 4.702, "c": 7.403, "beta": 119.82}, "sites": [["Hf", "4i", 0.4195, 0, 0.171], ["Pt", "2a", 0, 0, 0], ["Pt", "4i", 0.2013, 0, 0.7486], ["Zn", "4i", 0.1941, 0, 0.3983]], "relaxed_in": "r²SCAN", "starting_structure": "a calculated one from the Alexandria database"}, "values": {"filled_shells": {"Hf 5d": {"electrons_per_atom": 3.1, "centre_eV": -3.58, "lower_mark_eV": -6.5, "upper_mark_eV": -0.7}, "Pt 5d": {"electrons_per_atom": 9.0, "centre_eV": -4.22, "lower_mark_eV": -6.0, "upper_mark_eV": -2.5}, "Zn 3d": {"electrons_per_atom": 10.0, "centre_eV": -7.81, "lower_mark_eV": -8.1, "upper_mark_eV": -7.1}}, "states_at_the_fermi_level_per_eV_per_atom": 0.31, "mean_states_per_eV_per_atom_in_ranges_from_the_fermi_level": {"−1.5 to 0 eV": 0.36, "−0.3 to 0 eV": 0.26, "0 to 0.3 eV": 0.46, "0 to 1.5 eV": 0.55}, "shares_at_the_fermi_level_percent": {"Hf 5d": 43, "Pt 5d": 23, "the rest": 33}, "states_at_the_fermi_level_per_eV_per_atom_of_its_element": {"Hf 5d": 0.47, "Pt 5d": 0.17, "Zn 3d": 0.004}}, "ground_state": {"method": "r²SCAN", "program": "our DFT code", "energy_above_hull_meV_per_atom": 80, "magnetic_order": "none"}, "notes_on_the_results": {"notes": ["Within 1.5 eV of the Fermi level the density of states, per eV and atom and averaged over about 0.1 eV, is highest (0.76) at +1.20 eV. Within 1.5 eV of the Fermi level it is lowest (0.25) at −0.20 eV."]}, "run_times": {"this_property": ["Our DFT code, r²SCAN single point with density of states (7 atoms, 9×9×9 k-mesh, 17×17×17 k-mesh for the density of states): 55 s on 16 vCPUs (AMD EPYC)."]}}